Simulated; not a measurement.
{"formula": "Sc3Se2S2", "space_group": "C2/m", "property": "phonon spectrum", "method": {"name": "harmonic phonons by finite displacements in r²SCAN", "program": "The DFT code for the forces and phonopy 4.13 for the interpolation, with our own scripts for the force constants and sums", "known_error": "In our tests on crystals that r²SCAN makes metals without moments, the entropy at 298 K was typically 2% from the measured one and at worst 13% too low (13 crystals), the highest optical frequency at Γ, without any longitudinal shift, typically 4% and at worst 14% (14), and the zone's boundary wasn't tested."}, "notes": ["The force constants are from frozen waves at 14 distinct wavevectors, on a superlattice that is at least 13 Å across.", "The electrons are smeared by 0.15 eV, which weakens any anomaly that comes from the Fermi surface.", "The sums over the modes are given whether or not the crystal survives to each temperature, and leave out anharmonicity, thermal expansion and the electrons' part.", "The k-points can move a metal's low modes far: in our tests a denser mesh raised one by half in one metal, and made a large imaginary one real in another.", "An instability that the Fermi surface causes between the calculated wavevectors could be missed, as could a weak one to a uniform strain.", "The Debye temperature is that of a Debye spectrum with the same mean frequency, and can lie far from the usual one, which rests on the sound waves.", "The dispersion's lines are in the reciprocal axes of the conventional cell, and run from Γ up to the wave that doubles the primitive cell. A point with * is interpolated, which is least sure for the lowest branches, and can make a real mode imaginary.", "Wavevectors q are in the reciprocal axes of the conventional cell."], "values": {"has_imaginary_modes": false, "highest_frequency_cm-1": 322, "optical_frequencies_at_gamma_cm-1": [103, 116, 142, 168, 169, 188, 194, 194, 198, 222, 241, 244, 266, 278, 289, 296, 315, 316], "frequencies_at_zone_boundary_cm-1": {"q = (0, 0, 1/2)": [61, 61, 85, 92, 131, 136, 142, 142, 177, 193, 196, 197, 229, 235, 258, 258, 263, 276, 296, 312, 320], "q = (1, 0, 1/2)": [65, 85, 91, 96, 112, 131, 140, 164, 177, 190, 199, 204, 226, 228, 253, 258, 270, 273, 301, 312, 312], "q = (1, 0, 0)": [68, 83, 100, 104, 110, 121, 129, 164, 175, 182, 198, 199, 213, 218, 249, 272, 275, 297, 301, 312, 321], "q = (1/2, 1/2, 1/2)": [107, 117, 117, 130, 136, 142, 170, 177, 188, 193, 205, 206, 219, 225, 242, 261, 289, 290, 303, 305, 309], "q = (1/2, 1/2, 0)": [108, 119, 122, 130, 136, 146, 169, 175, 191, 198, 205, 207, 226, 234, 254, 255, 264, 284, 299, 305, 308]}, "dispersion_cm-1": {"(ζ, 0, 0)": {"ζ = 0": [0, 0, 0, 103, 116, 142, 168, 169, 188, 194, 194, 198, 222, 241, 244, 266, 278, 289, 296, 315, 316], "ζ = 1/4*": [24, 26, 37, 104, 115, 141, 164, 168, 181, 192, 198, 201, 221, 236, 246, 269, 278, 289, 297, 313, 319], "ζ = 1/2": [45, 50, 71, 104, 110, 137, 151, 166, 178, 188, 198, 205, 218, 228, 248, 273, 277, 291, 299, 312, 321], "ζ = 3/4*": [61, 72, 96, 104, 104, 131, 134, 164, 176, 184, 199, 202, 215, 220, 249, 273, 275, 295, 300, 312, 321], "ζ = 1": [68, 83, 100, 104, 110, 121, 129, 164, 175, 182, 198, 199, 213, 218, 249, 272, 275, 297, 301, 312, 321]}, "(0, ζ, 0)": {"ζ = 0": [0, 0, 0, 103, 116, 142, 168, 169, 188, 194, 194, 198, 222, 241, 244, 266, 278, 289, 296, 315, 316], "ζ = 1/4*": [67, 77, 110, 115, 126, 160, 161, 164, 185, 197, 201, 210, 217, 225, 249, 258, 270, 293, 294, 296, 307], "ζ = 1/2": [111, 118, 122, 130, 134, 144, 175, 179, 184, 204, 204, 205, 220, 245, 248, 256, 262, 285, 299, 303, 309], "ζ = 3/4*": [89, 104, 108, 110, 128, 129, 159, 162, 170, 190, 203, 207, 216, 219, 245, 261, 269, 288, 293, 299, 303], "ζ = 1": [68, 83, 100, 104, 110, 121, 129, 164, 175, 182, 198, 199, 213, 218, 249, 272, 275, 297, 301, 312, 321]}, "(0, 0, ζ)": {"ζ = 0": [0, 0, 0, 103, 116, 142, 168, 169, 188, 194, 194, 198, 222, 241, 244, 266, 278, 289, 296, 315, 316], "ζ = 1/8*": [19, 20, 37, 102, 114, 142, 162, 172, 180, 194, 198, 201, 221, 238, 248, 263, 278, 288, 296, 313, 317], "ζ = 1/4*": [38, 39, 72, 97, 108, 142, 152, 167, 177, 193, 197, 204, 220, 237, 251, 259, 277, 282, 296, 312, 318], "ζ = 3/8*": [53, 55, 90, 93, 111, 141, 142, 156, 177, 193, 197, 199, 225, 237, 252, 258, 272, 277, 296, 312, 319], "ζ = 1/2": [61, 61, 85, 92, 131, 136, 142, 142, 177, 193, 196, 197, 229, 235, 258, 258, 263, 276, 296, 312, 320]}}, "density_of_states": {"bin_width_cm-1": 20, "percent_of_modes": [0, 0, 1, 3, 4, 10, 7, 6, 9, 9, 12, 6, 7, 7, 11, 8, 0]}, "mean_frequency_cm-1": 199, "mean_frequency_by_element_cm-1": {"Sc": 198, "Se": 150, "S": 252}, "debye_temperature_of_the_mean_frequency_K": 382, "widest_gap_cm-1": 0, "zero_point_energy_meV_per_atom": 37.1, "vibrational_free_energy_meV_per_atom": {"50 K": 37, "100 K": 34, "200 K": 19, "298 K": -6, "600 K": -125, "1000 K": -342}, "vibrational_entropy_J_per_K_mol_atoms": {"50 K": 1.9, "100 K": 8.0, "200 K": 20.2, "298 K": 28.9, "600 K": 45.6, "1000 K": 58.2}, "isochoric_heat_capacity_J_per_K_mol_atoms": {"50 K": 4.8, "100 K": 13.4, "200 K": 20.8, "298 K": 22.9, "600 K": 24.4, "1000 K": 24.8}, "isochoric_specific_heat_at_298_K_J_per_g_K": 0.449, "mean_on_site_force_constant_N_per_m": {"Sc": 114, "Se": 118, "S": 127}, "rms_displacement_along_one_axis_at_298_K_Å": {"Sc": 0.086, "Se": 0.083, "S": 0.08}, "rms_displacement_along_one_axis_at_0_K_Å": {"Sc": 0.047, "Se": 0.041, "S": 0.049}, "rms_displacement_by_axis_at_298_K_Å": {"Sc": {"a": 0.087, "b": 0.085, "c": 0.085}, "Se": {"a": 0.084, "b": 0.089, "c": 0.078}, "S": {"a": 0.078, "b": 0.076, "c": 0.085}}}, "structure": {"cell": {"a": 12.345, "b": 3.723, "c": 6.575, "beta": 99.48}, "sites": [["Sc", "2a", 0, 0, 0], ["Sc", "4i", 0.2448, 0, 0.7498], ["Se", "4i", 0.1234, 0, 0.3737], ["S", "4i", 0.3726, 0, 0.1114]], "relaxed_in": "r²SCAN", "starting_structure": "a calculated one from the Alexandria database"}, "ground_state": {"method": "r²SCAN", "program": "dft", "energy_above_hull_meV_per_atom": 3, "magnetic_order": "none"}, "notes_on_the_results": {"notes": ["The zone's boundary is listed only where a wave doubles the cell. The softest mode there has 41% of its kinetic energy on Se, 40% on Sc and 19% on S, and moves the atoms mostly along b.", "The spectrum has no gap wider than 6 cm⁻¹."]}, "run_times": {"this_property": ["r²SCAN single point, 135 runs: from 11 s (7 atoms, 640 k-points) to 2.9 min (28 atoms, 160 k-points) on 16 vCPUs (AMD EPYC), summing to 2.6 h.", "phonopy, phonon spectrum and thermal properties from given force constants (7 atoms): 2 s on 4 vCPUs (Intel Xeon).", "phonopy, phonon density of states from given force constants (7 atoms): 2 s on 4 vCPUs (Intel Xeon).", "phonopy, phonon dispersion from given force constants (7 atoms): 2 s on 4 vCPUs (Intel Xeon).", "Together these used 41 vCPU-hours."]}}